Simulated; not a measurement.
{"formula": "Mn(SeO4)2", "space_group": "C2/m", "property": "dielectric response", "method": {"name": "r²SCAN+rVV10 finite displacements for the vibrations and the Born charges, by forces and Berry phases, and HSE06 perturbation theory for the electronic permittivity, at 0 K, in its magnetic order", "program": "dft", "known_error": "In our tests of this method on magnetic insulators in which HSE06 gave a value, most of them with a U, the electronic permittivity was typically 5% from the measured one (12 crystals, whose mean errors reached 10%), and the static one typically 7% (15, many measured at room temperature, whose mean errors reached 21%), but no tested crystal was made of layers or chains."}, "notes": ["Perturbation theory here doesn't take r²SCAN with spin, so the electronic permittivity is HSE06's, on the same structure.", "The indices and the reflectance, at normal incidence, hold well below the gap and above the vibrations, and the polarisability is by Clausius and Mossotti's relation. A single permittivity is a mean over directions, and the single index and the reflectance follow from the mean electronic permittivity. The principal indices are listed lowest first, and the birefringence is their spread.", "Tensors have x along a and y in the plane of a and b, and a Born tensor is that of the atom at its site's listed position, with a row for each direction of the field. An element's sites are numbered in the structure's order.", "The listed frequencies are harmonic, at Γ and transverse, with each degenerate set given once. Stability away from Γ wasn't calculated.", "The remaining notes are on the crystal's structure and ground state.", "Without a U, the gap in r²SCAN+rVV10 of a compound with moments on an open d shell can be several times too narrow.", "r²SCAN+rVV10 can choose the wrong magnetic order, or give one to a crystal that really has none."], "caution": "The crystal's structure or ground state is in some doubt; see the notes after the results.", "structure": {"cell": {"a": 9.315, "b": 6.88, "c": 4.669, "beta": 99.77}, "sites": [["Mn", "2a", 0, 0, 0], ["Se", "4i", 0.2017, 0, 0.6599], ["O", "4i", 0.1675, 0, 0.2967], ["O", "4i", 0.373, 0, 0.7568], ["O", "8j", 0.1035, 0.1778, 0.7924]], "relaxed_in": "r²SCAN+rVV10", "starting_structure": "a calculated one from the Alexandria database"}, "values": {"static_permittivity": 7.51, "electronic_permittivity": 3.56, "ionic_permittivity": 3.95, "refractive_index": 1.89, "principal_refractive_indices": [1.557, 1.906, 2.15], "birefringence": 0.593, "reflectance_below_the_gap": 0.094, "electronic_polarisability_Å3_per_formula_unit": 16.2, "static_permittivity_tensor": [[5.82, 0, -2.65], [0, 3.15, 0], [-2.65, 0, 13.6]], "electronic_permittivity_tensor": [[3.75, 0, -0.32], [0, 2.42, 0], [-0.32, 0, 4.5]], "born_charges_e": [{"site": "Mn", "mean": 3.74, "tensor": [[3.86, 0, -1.04], [0, 1.6, 0], [0.26, 0, 5.76]]}, {"site": "Se", "mean": 3.61, "tensor": [[3.58, 0, -0.41], [0, 1.83, 0], [-1.85, 0, 5.41]]}, {"site": "O1", "mean": -1.79, "tensor": [[-1.05, 0, -0.54], [0, -0.53, 0], [-0.85, 0, -3.77]]}, {"site": "O2", "mean": -0.98, "tensor": [[-1.19, 0, -0.11], [0, -0.67, 0], [0.14, 0, -1.09]]}, {"site": "O3", "mean": -1.35, "tensor": [[-1.64, -0.33, 0.79], [-0.11, -0.71, 0.04], [1.22, 0.21, -1.72]]}], "infrared_active_frequencies_cm-1": [106, 205, 233, 234, 293, 301, 349, 432, 471, 492, 504, 726, 766, 792, 1018], "permittivity_that_each_adds": [0.01, 0.85, 0.1, 0.04, 0.0, 0.82, 0.51, 0.1, 0.04, 0.15, 0.88, 0.04, 0.04, 0.32, 0.04], "other_optical_frequencies_cm-1": [64, 131, 176, 182, 210, 224, 289, 380, 450, 485, 557, 717, 765, 833, 1017], "highest_polar_longitudinal_frequency_cm-1": 1036}, "ground_state": {"method": "r²SCAN+rVV10", "program": "dft", "energy_above_hull_meV_per_atom": 172, "magnetic_order": "antiferromagnetic"}, "notes_on_the_results": {"notes": ["Of the 3.95 that the ions add to the mean permittivity, 0.88 comes from the vibration at 504 cm⁻¹ (kinetic energy 55% O and 40% Mn), 0.85 from that at 205 cm⁻¹ (93% O) and 0.82 from that at 301 cm⁻¹ (56% Mn, 28% O and 16% Se). The polar vibrations' mean frequency, weighted by what each adds and taken over inverse squares, is 307 cm⁻¹.", "The lowest optical vibration's kinetic energy is 53% O and 47% Se, and the highest one's 81% O and 19% Se.", "The structure's symmetry forbids piezoelectricity.", "For comparison, the crystal was relaxed again and calculated wholly in PBEsol, with a U of 3.9 eV on Mn, without dispersion forces. Its volume there is 18.5% larger. Its gap on the k-mesh is then 1.82 eV. That gives a mean electronic permittivity of 3.58 and a static one of 6.72, with the lowest vibration at 60 cm⁻¹. That relaxation, and any run in PBEsol with phonons or Berry phases, count in this record's times, but not in its values.", "The remaining notes are on the crystal's structure and ground state.", "The crystal's relaxation moved far from the starting structure."]}, "run_times": {"this_property": ["r²SCAN+rVV10 finite-difference Γ-point phonons with their ground state (22 atoms, 48 k-points, spin-polarised): 2.5 min on 16 vCPUs (AMD EPYC).", "r²SCAN+rVV10 single point with Berry-phase polarisation, 21 runs (22 atoms, 5×5×5 k-mesh, spin-polarised): 11 to 86 s each on 16 vCPUs, summing to 12 min.", "HSE06 single point (22 atoms, 18 k-points, spin-polarised): 24 s on 16 vCPUs (AMD EPYC).", "HSE06 DFPT permittivity and Born charges with their ground state (22 atoms, 18 k-points, further k-points of its own for the field's response, spin-polarised): 5.7 min on 32 vCPUs (Intel Xeon).", "PBEsol+U single point (22 atoms, 36 k-points, spin-polarised): 16 s on 4 vCPUs (AMD EPYC).", "PBEsol+U relaxation, 3 runs (22 atoms, spin-polarised): from 11 s (36 k-points, 2 steps) to 39 s (36 k-points, 23 steps) on 16 vCPUs (AMD EPYC), summing to 74 s.", "PBEsol+U single point with band energies, 3 runs (22 atoms, 120 k-points, spin-polarised): from 16 s (bands at 15 k-points) to 28 s (bands at 84 k-points) on 16 vCPUs (AMD EPYC), summing to 61 s.", "PBEsol+U DFPT Γ-point phonons, permittivity and Born charges with their ground state (22 atoms, 45 k-points, further k-points of its own for the field's response, spin-polarised): 71 s on 16 vCPUs (AMD EPYC).", "Together these used 8.0 vCPU-hours."]}}